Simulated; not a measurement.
{"formula": "CsSnBrCl2", "space_group": "I4/mcm", "property": "electric field gradients and quadrupole couplings", "method": {"name": "r²SCAN+rVV10", "program": "dft", "known_error": "In our tests on 74 crystals, 83 quadrupole couplings of various elements lay typically 10% from the measured ones, and within 25% four times in five, though small ones can be far off."}, "notes": ["The gradients are for atoms at rest. Vzz is the tensor's principal value of largest size. A coupling is the size of eQVzz/h, for the isotope's tabulated quadrupole moment Q (Stone, IAEA, INDC(NDS)-0833, 2021).", "Spin–orbit coupling is left out, which can move the gradients at and beside Sn. In our tests it moved some heavy elements' by next to nothing, and Bi's in Bi₂Se₃ by over half.", "The remaining notes are on the crystal's structure and ground state.", "With spin–orbit coupling a gap in r²SCAN+rVV10 is usually too narrow, so it needn't be nearer the real one than the gap without."], "caution": "The crystal's structure or ground state is in some doubt; see the notes after the results.", "values": {"sites": {"Cs": {"Vzz_1e21_V_per_m2": -3.1, "asymmetry": 0.0, "isotope": "133Cs", "quadrupole_coupling_size_MHz": 0.257, "highest_NQR_line_MHz": 0.055}, "Sn": {"Vzz_1e21_V_per_m2": -1.47, "asymmetry": 0.0}, "Br": {"Vzz_1e21_V_per_m2": 21.8, "asymmetry": 0.0, "isotope": "79Br", "quadrupole_coupling_size_MHz": 163, "highest_NQR_line_MHz": 81.5}, "Cl": {"Vzz_1e21_V_per_m2": 9.61, "asymmetry": 0.05, "Vzz_axis": "at right angles to c", "isotope": "35Cl", "quadrupole_coupling_size_MHz": 19.0, "highest_NQR_line_MHz": 9.49}}}, "structure": {"cell": {"a": 7.668, "c": 11.733}, "sites": [["Cs", "4b", 0, 0.5, 0.25], ["Sn", "4c", 0, 0, 0], ["Br", "4a", 0, 0, 0.25], ["Cl", "8h", 0.1914, 0.6914, 0]], "relaxed_in": "r²SCAN+rVV10", "starting_structure": "a calculated one, made by putting other elements into a structure from the Materials Project or the Crystallography Open Database and relaxing it with the learned potential PET-OMat"}, "ground_state": {"method": "r²SCAN+rVV10", "program": "dft", "energy_above_hull_meV_per_atom": 14, "magnetic_order": "none"}, "notes_on_the_results": {"notes": ["Among the atoms of Cl, Vzz lies along 2 different directions.", "By Löwdin's projections, Cl's p orbital along the axis of Vzz holds 1.69 electrons, and the two across it 1.89 each on average. These counts move charge from anions to cations, so they compare only between sites with like neighbours, and to about 0.03 electron. In our tests an imbalance of under 0.2 electron followed the gradient poorly.", "The remaining notes are on the crystal's structure and ground state.", "At its size, the gap in r²SCAN+rVV10 is typically 20 to 40% too narrow, by our tests, and can be under half the real one."]}, "run_times": {"this_property": ["r²SCAN+rVV10 single point with electric field gradients (10 atoms, 5×5×5 k-mesh): 26 s on 4 vCPUs (Intel Xeon).", "r²SCAN+rVV10 single point (10 atoms, 5×5×5 k-mesh): 26 s on 4 vCPUs (Intel Xeon).", "Together these used 3.5 vCPU-minutes."]}}